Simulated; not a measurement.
{"material": "amorphous Be₀.₈Al₀.₂O₁.₁ on GaN", "family": "amorphous insulators on GaN and silicon carbide", "design": {"channel": "GaN", "host": "Be", "guest": "Al", "share": 0.2, "nitrogen": 0}, "what": "one periodic stack of amorphous Be₀.₈Al₀.₂O₁.₁ and GaN(0001), with two interfaces", "formula": "Al14Be56Ga120H18N120O86", "method": "Quenched from the melt with the learned potential PET-MAD, and partly relaxed in r²SCAN with the channel's inner planes held. The barriers use this stack's line-up, HSE06 edges for the channel, and dielectric-dependent PBE0 edges for the vibrating glass. The channel is two mirrored halves, whose backs are capped with hydrogen and face each other across a gap.", "check_against_measurements": {"summary": "Barriers for holes were compared with 18 photoemission values from three groups, mostly of simple oxides on GaN. A change of insulator within one group's values was 0.63 eV off, against 1.03 eV for predicting no change, but among the metal oxides alone it was hardly better than predicting no change. Barriers for electrons failed the same check (1.6 eV off, no better than no change), and oxynitrides, the interface's own dipole and the other properties are unchecked.", "properties": {"barrier for holes": {"bar": "missed, with an error in a change of 0.63 eV, where 0.5 was allowed and predicting no change gives 1.03", "least_change_taken_as_resolved": "0.65 eV"}}, "failed": {"barrier for electrons": "an error in a change of 1.63 eV, against a bar of 0.50 and 1.60 for predicting no change"}}, "known_limit": "Against 12 measured cases on GaN and SiC, ten of this method's conduction edges were within about 0.8 eV, as often high as low. MgO's was about 3 eV too low, and that of an oxide of Al and Ti 1.5 eV too high. So a change in the barrier for electrons between insulators was no better than predicting none.", "caveats": ["By our own rule, a cell is partly crystallised if its cations' strongest Bragg peak is over half a perfect crystal's. Glassy ones have 0.15 to 0.4 of it, and some lie between.", "The hybrid's gaps of these glasses can miss those of real films by about 2 eV either way. Silica's is 9.9 eV against a measured 8.9 (Afanas'ev and Stesmans, 2000), and MgO's barriers on GaN are 2.3 eV for holes and 0.1 for electrons, against a measured 1.2 and 2.8 (Supardan and colleagues, 2019)."], "quench_ps": 14.4, "partly_crystallised": false, "strongest_bragg_peak_of_the_cations": 0.155, "barriers_ev": {"electrons": 2.594, "holes": 2.252}, "r2scan_gap_at_one_k_point_ev": 2.042, "largest_force_left_ev_angstrom": 0.099, "structure_from_learned_potential": {"lattice_angstrom": [[9.567, 5.524, 0.0], [-9.567, 5.524, 0.0], [0.0, 0.0, 44.347]], "sites_fractional": [["Ga", 0.0052, 0.4978, 0.6319], ["Ga", 0.1585, 0.8276, 0.6328], ["Ga", 0.0028, 0.0013, 0.6323], ["Ga", 0.1727, 0.3328, 0.6354], ["Ga", 0.3332, 0.6761, 0.6303], ["Ga", 0.3304, 0.162, 0.633], ["Ga", 0.4987, 0.4952, 0.6314], ["Ga", 0.6565, 0.8236, 0.6327], ["Ga", 0.5018, 0.0034, 0.6321], ["Ga", 0.6657, 0.3306, 0.6333], ["Ga", 0.8312, 0.6718, 0.6343], ["Ga", 0.8299, 0.1683, 0.6314], ["N", 0.1642, 0.6667, 0.6166], ["N", 0.3286, 0.9937, 0.6191], ["N", 0.1681, 0.168, 0.6179], ["N", 0.3329, 0.5043, 0.6197], ["N", 0.5018, 0.8377, 0.6167], ["N", 0.4983, 0.328, 0.6173], ["N", 0.6645, 0.6623, 0.6175], ["N", 0.8288, 0.9958, 0.6207], ["N", 0.6647, 0.1674, 0.6164], ["N", 0.8352, 0.5025, 0.6211], ["N", 0.9961, 0.8328, 0.6176], ["N", 0.0047, 0.3296, 0.6183], ["Ga", 0.1662, 0.667, 0.5734], ["Ga", 0.3326, 0.9991, 0.5747], ["Ga", 0.1673, 0.1674, 0.5743], ["Ga", 0.3327, 0.4999, 0.5747], ["Ga", 0.5007, 0.8344, 0.5735], ["Ga", 0.4998, 0.3321, 0.5741], ["Ga", 0.6668, 0.666, 0.574], ["Ga", 0.8326, 0.9993, 0.575], ["Ga", 0.6661, 0.1669, 0.5735], ["Ga", 0.8333, 0.5005, 0.5753], ["Ga", 0.9994, 0.833, 0.5741], ["Ga", 0.0015, 0.3328, 0.5744], ["N", 0.0, 0.5, 0.5597], ["N", 0.1667, 0.8333, 0.5597], ["N", 0.0, 0.0, 0.5597], ["N", 0.1667, 0.3333, 0.5597], ["N", 0.3333, 0.6667, 0.5597], ["N", 0.3333, 0.1667, 0.5597], ["N", 0.5, 0.5, 0.5597], ["N", 0.6667, 0.8333, 0.5597], ["N", 0.5, 0.0, 0.5597], ["N", 0.6667, 0.3333, 0.5597], ["N", 0.8333, 0.6667, 0.5597], ["N", 0.8333, 0.1667, 0.5597], ["Ga", 0.0, 0.5, 0.5156], ["Ga", 0.1667, 0.8333, 0.5156], ["Ga", 0.0, 0.0, 0.5156], ["Ga", 0.1667, 0.3333, 0.5156], ["Ga", 0.3333, 0.6667, 0.5156], ["Ga", 0.3333, 0.1667, 0.5156], ["Ga", 0.5, 0.5, 0.5156], ["Ga", 0.6667, 0.8333, 0.5156], ["Ga", 0.5, 0.0, 0.5156], ["Ga", 0.6667, 0.3333, 0.5156], ["Ga", 0.8333, 0.6667, 0.5156], ["Ga", 0.8333, 0.1667, 0.5156], ["N", 0.1667, 0.6667, 0.5011], ["N", 0.3333, 1.0, 0.5011], ["N", 0.1667, 0.1667, 0.5011], ["N", 0.3333, 0.5, 0.5011], ["N", 0.5, 0.8333, 0.5011], ["N", 0.5, 0.3333, 0.5011], ["N", 0.6667, 0.6667, 0.5011], ["N", 0.8333, 1.0, 0.5011], ["N", 0.6667, 0.1667, 0.5011], ["N", 0.8333, 0.5, 0.5011], ["N", 0.0, 0.8333, 0.5011], ["N", 1.0, 0.3333, 0.5011], ["Ga", 0.1667, 0.6667, 0.457], ["Ga", 0.3333, 1.0, 0.457], ["Ga", 0.1667, 0.1667, 0.457], ["Ga", 0.3333, 0.5, 0.457], ["Ga", 0.5, 0.8333, 0.457], ["Ga", 0.5, 0.3333, 0.457], ["Ga", 0.6667, 0.6667, 0.457], ["Ga", 0.8333, 1.0, 0.457], ["Ga", 0.6667, 0.1667, 0.457], ["Ga", 0.8333, 0.5, 0.457], ["Ga", 0.0, 0.8333, 0.457], ["Ga", 1.0, 0.3333, 0.457], ["N", 0.0, 0.5, 0.4426], ["N", 0.1667, 0.8333, 0.4426], ["N", 0.0, 0.0, 0.4426], ["N", 0.1667, 0.3333, 0.4426], ["N", 0.3333, 0.6667, 0.4426], ["N", 0.3333, 0.1667, 0.4426], ["N", 0.5, 0.5, 0.4426], ["N", 0.6667, 0.8333, 0.4426], ["N", 0.5, 0.0, 0.4426], ["N", 0.6667, 0.3333, 0.4426], ["N", 0.8333, 0.6667, 0.4426], ["N", 0.8333, 0.1667, 0.4426], ["Ga", 0.0, 0.5, 0.3984], ["Ga", 0.1667, 0.8333, 0.3984], ["Ga", 0.0, 0.0, 0.3984], ["Ga", 0.1667, 0.3333, 0.3984], ["Ga", 0.3333, 0.6667, 0.3984], ["Ga", 0.3333, 0.1667, 0.3984], ["Ga", 0.5, 0.5, 0.3984], ["Ga", 0.6667, 0.8333, 0.3984], ["Ga", 0.5, 0.0, 0.3984], ["Ga", 0.6667, 0.3333, 0.3984], ["Ga", 0.8333, 0.6667, 0.3984], ["Ga", 0.8333, 0.1667, 0.3984], ["N", 0.1667, 0.6667, 0.384], ["N", 0.3333, 1.0, 0.384], ["N", 0.1667, 0.1667, 0.384], ["N", 0.3333, 0.5, 0.384], ["N", 0.5, 0.8333, 0.384], ["N", 0.5, 0.3333, 0.384], ["N", 0.6667, 0.6667, 0.384], ["N", 0.8333, 1.0, 0.384], ["N", 0.6667, 0.1667, 0.384], ["N", 0.8333, 0.5, 0.384], ["N", 0.0, 0.8333, 0.384], ["N", 1.0, 0.3333, 0.384], ["H", 0.3333, 1.0, 0.361], ["H", 0.1667, 0.1667, 0.361], ["H", 0.3333, 0.5, 0.361], ["H", 0.5, 0.8333, 0.361], ["H", 0.6667, 0.6667, 0.361], ["H", 0.6667, 0.1667, 0.361], ["H", 0.8333, 0.5, 0.361], ["H", 0.0, 0.8333, 0.361], ["H", 1.0, 0.3333, 0.361], ["Ga", 0.9938, 0.4987, 0.0003], ["Ga", 0.1714, 0.8295, 0.0036], ["Ga", 0.0098, 0.0049, 0.0006], ["Ga", 0.1576, 0.3308, 0.9977], ["Ga", 0.327, 0.6657, 0.999], ["Ga", 0.3357, 0.1654, 0.0026], ["Ga", 0.4838, 0.495, 0.9967], ["Ga", 0.6655, 0.8337, 0.0], ["Ga", 0.5016, 0.9986, 0.0019], ["Ga", 0.6663, 0.3348, 0.0031], ["Ga", 0.8347, 0.6706, 0.0002], ["Ga", 0.8296, 0.1646, 0.0018], ["N", 0.1614, 0.6593, 0.0158], ["N", 0.3357, 0.9994, 0.016], ["N", 0.1711, 0.1726, 0.0146], ["N", 0.3232, 0.4973, 0.0138], ["N", 0.4964, 0.8296, 0.0148], ["N", 0.4983, 0.338, 0.0142], ["N", 0.6596, 0.6616, 0.0117], ["N", 0.8384, 0.0, 0.0139], ["N", 0.6662, 0.1658, 0.0167], ["N", 0.8305, 0.5044, 0.0155], ["N", 0.0029, 0.8356, 0.0152], ["N", 0.9955, 0.332, 0.0147], ["Ga", 0.1663, 0.6648, 0.0592], ["Ga", 0.3341, 0.0001, 0.0596], ["Ga", 0.167, 0.1682, 0.0586], ["Ga", 0.3317, 0.4994, 0.0577], ["Ga", 0.499, 0.8322, 0.0586], ["Ga", 0.4999, 0.3351, 0.0585], ["Ga", 0.665, 0.6652, 0.0574], ["Ga", 0.8343, 1.0, 0.0584], ["Ga", 0.6669, 0.1663, 0.0597], ["Ga", 0.8338, 0.5012, 0.059], ["Ga", 0.0001, 0.8337, 0.059], ["Ga", 0.0003, 0.3336, 0.0584], ["N", 0.0, 0.5, 0.073], ["N", 0.1667, 0.8333, 0.073], ["N", 0.0, 0.0, 0.073], ["N", 0.1667, 0.3333, 0.073], ["N", 0.3333, 0.6667, 0.073], ["N", 0.3333, 0.1667, 0.073], ["N", 0.5, 0.5, 0.073], ["N", 0.6667, 0.8333, 0.073], ["N", 0.5, 0.0, 0.073], ["N", 0.6667, 0.3333, 0.073], ["N", 0.8333, 0.6667, 0.073], ["N", 0.8333, 0.1667, 0.073], ["Ga", 0.0, 0.5, 0.1171], ["Ga", 0.1667, 0.8333, 0.1171], ["Ga", 0.0, 0.0, 0.1171], ["Ga", 0.1667, 0.3333, 0.1171], ["Ga", 0.3333, 0.6667, 0.1171], ["Ga", 0.3333, 0.1667, 0.1171], ["Ga", 0.5, 0.5, 0.1171], ["Ga", 0.6667, 0.8333, 0.1171], ["Ga", 0.5, 0.0, 0.1171], ["Ga", 0.6667, 0.3333, 0.1171], ["Ga", 0.8333, 0.6667, 0.1171], ["Ga", 0.8333, 0.1667, 0.1171], ["N", 0.1667, 0.6667, 0.1316], ["N", 0.3333, 1.0, 0.1316], ["N", 0.1667, 0.1667, 0.1316], ["N", 0.3333, 0.5, 0.1316], ["N", 0.5, 0.8333, 0.1316], ["N", 0.5, 0.3333, 0.1316], ["N", 0.6667, 0.6667, 0.1316], ["N", 0.8333, 1.0, 0.1316], ["N", 0.6667, 0.1667, 0.1316], ["N", 0.8333, 0.5, 0.1316], ["N", 0.0, 0.8333, 0.1316], ["N", 1.0, 0.3333, 0.1316], ["Ga", 0.1667, 0.6667, 0.1757], ["Ga", 0.3333, 1.0, 0.1757], ["Ga", 0.1667, 0.1667, 0.1757], ["Ga", 0.3333, 0.5, 0.1757], ["Ga", 0.5, 0.8333, 0.1757], ["Ga", 0.5, 0.3333, 0.1757], ["Ga", 0.6667, 0.6667, 0.1757], ["Ga", 0.8333, 1.0, 0.1757], ["Ga", 0.6667, 0.1667, 0.1757], ["Ga", 0.8333, 0.5, 0.1757], ["Ga", 0.0, 0.8333, 0.1757], ["Ga", 1.0, 0.3333, 0.1757], ["N", 0.0, 0.5, 0.1901], ["N", 0.1667, 0.8333, 0.1901], ["N", 0.0, 0.0, 0.1901], ["N", 0.1667, 0.3333, 0.1901], ["N", 0.3333, 0.6667, 0.1901], ["N", 0.3333, 0.1667, 0.1901], ["N", 0.5, 0.5, 0.1901], ["N", 0.6667, 0.8333, 0.1901], ["N", 0.5, 0.0, 0.1901], ["N", 0.6667, 0.3333, 0.1901], ["N", 0.8333, 0.6667, 0.1901], ["N", 0.8333, 0.1667, 0.1901], ["Ga", 0.0, 0.5, 0.2343], ["Ga", 0.1667, 0.8333, 0.2343], ["Ga", 0.0, 0.0, 0.2343], ["Ga", 0.1667, 0.3333, 0.2343], ["Ga", 0.3333, 0.6667, 0.2343], ["Ga", 0.3333, 0.1667, 0.2343], ["Ga", 0.5, 0.5, 0.2343], ["Ga", 0.6667, 0.8333, 0.2343], ["Ga", 0.5, 0.0, 0.2343], ["Ga", 0.6667, 0.3333, 0.2343], ["Ga", 0.8333, 0.6667, 0.2343], ["Ga", 0.8333, 0.1667, 0.2343], ["N", 0.1667, 0.6667, 0.2487], ["N", 0.3333, 1.0, 0.2487], ["N", 0.1667, 0.1667, 0.2487], ["N", 0.3333, 0.5, 0.2487], ["N", 0.5, 0.8333, 0.2487], ["N", 0.5, 0.3333, 0.2487], ["N", 0.6667, 0.6667, 0.2487], ["N", 0.8333, 1.0, 0.2487], ["N", 0.6667, 0.1667, 0.2487], ["N", 0.8333, 0.5, 0.2487], ["N", 0.0, 0.8333, 0.2487], ["N", 1.0, 0.3333, 0.2487], ["H", 0.3333, 1.0, 0.2717], ["H", 0.1667, 0.1667, 0.2717], ["H", 0.3333, 0.5, 0.2717], ["H", 0.5, 0.8333, 0.2717], ["H", 0.6667, 0.6667, 0.2717], ["H", 0.6667, 0.1667, 0.2717], ["H", 0.8333, 0.5, 0.2717], ["H", 0.0, 0.8333, 0.2717], ["H", 1.0, 0.3333, 0.2717], ["Be", 0.187, 0.7058, 0.8446], ["O", 0.1267, 0.4106, 0.8186], ["O", 0.2902, 0.5996, 0.7717], ["Be", 0.4466, 0.6934, 0.6888], ["Be", 0.8729, 0.7879, 0.8032], ["Al", 0.8753, 0.538, 0.7368], ["O", 0.2111, 0.936, 0.7229], ["O", 0.8348, 0.0024, 0.8658], ["O", 0.3078, 0.2944, 0.8079], ["O", 0.8397, 0.6366, 0.8532], ["O", 0.6608, 0.3053, 0.9624], ["O", 0.2213, 0.1611, 0.7262], ["Be", 0.9809, 0.1148, 0.8765], ["Be", 0.8033, 0.3159, 0.9508], ["O", 0.2371, 0.4627, 0.9137], ["Be", 0.5652, 0.605, 0.9088], ["Be", 0.3838, 0.1186, 0.8511], ["O", 0.834, 0.3451, 0.9155], ["Be", 0.4438, 0.7662, 0.8372], ["O", 0.1955, 0.3112, 0.6773], ["O", 0.4866, 0.4558, 0.6717], ["Be", 0.1635, 0.6627, 0.6835], ["Be", 0.6898, 0.2693, 0.8951], ["O", 0.4193, 0.2746, 0.8629], ["Be", 0.3114, 0.1652, 0.793], ["Be", 0.6524, 0.0018, 0.9475], ["O", 0.0664, 0.5018, 0.6714], ["O", 0.2515, 0.2356, 0.9178], ["O", 0.9708, 0.2049, 0.7121], ["Be", 0.6449, 0.8115, 0.928], ["O", 0.8625, 0.642, 0.7971], ["O", 0.9724, 0.7106, 0.7247], ["O", 0.5342, 0.0195, 0.6736], ["O", 0.077, 0.0151, 0.9599], ["O", 0.7143, 0.985, 0.8098], ["Be", 0.6899, 0.7184, 0.6905], ["Al", 0.0874, 0.1481, 0.6998], ["O", 0.9377, 0.4595, 0.9612], ["O", 0.6682, 0.874, 0.9605], ["O", 0.0403, 0.0038, 0.673], ["O", 0.3553, 0.158, 0.9604], ["O", 0.0043, 0.1386, 0.8057], ["Be", 0.1484, 0.3031, 0.9217], ["Be", 0.8114, 0.1265, 0.7318], ["Be", 0.5701, 0.6103, 0.8161], ["O", 0.7124, 0.7207, 0.9168], ["Be", 0.5261, 0.3297, 0.8912], ["Al", 0.5084, 0.1618, 0.9461], ["O", 0.1146, 0.634, 0.8144], ["O", 0.5919, 0.7526, 0.6718], ["Be", 0.6104, 0.8327, 0.7369], ["Be", 0.2178, 0.1339, 0.945], ["O", 0.0165, 0.8733, 0.8233], ["Be", 0.7575, 0.5754, 0.8232], ["O", 0.6411, 0.3053, 0.6748], ["O", 0.4076, 0.4743, 0.9572], ["O", 0.3052, 0.6636, 0.9577], ["O", 0.5947, 0.466, 0.8221], ["O", 0.2753, 0.0416, 0.8769], ["Be", 0.4636, 0.3896, 0.794], ["Be", 0.8504, 0.9087, 0.7418], ["O", 0.659, 0.7072, 0.7255], ["O", 0.9107, 0.4107, 0.7213], ["Be", 0.1333, 0.7769, 0.7239], ["O", 0.8182, 0.2231, 0.6698], ["Be", 0.3886, 0.3826, 0.9282], ["O", 0.4785, 0.6832, 0.915], ["O", 0.9861, 0.9514, 0.7252], ["O", 0.1832, 0.6742, 0.7195], ["Be", 0.7918, 0.5356, 0.8788], ["Al", 0.0513, 0.8515, 0.9486], ["O", 0.5369, 0.0578, 0.7791], ["Be", 0.0368, 0.7029, 0.8985], ["O", 0.6351, 0.9486, 0.913], ["O", 0.8084, 0.1624, 0.9584], ["Be", 0.1587, 0.9589, 0.8087], ["O", 0.8701, 0.5934, 0.9094], ["O", 0.9486, 0.4985, 0.7706], ["O", 0.3525, 0.5571, 0.7068], ["O", 0.1011, 0.615, 0.9154], ["O", 0.1054, 0.7742, 0.6729], ["Be", 0.2396, 0.7444, 0.9386], ["O", 0.3387, 0.7382, 0.6709], ["Be", 0.0065, 0.0221, 0.7881], ["Al", 0.1714, 0.5402, 0.889], ["Al", 0.8534, 0.1549, 0.7999], ["O", 0.6827, 0.1553, 0.7221], ["Be", 0.7204, 0.8972, 0.8418], ["Al", 0.9903, 0.8346, 0.6938], ["O", 0.5144, 0.5423, 0.778], ["O", 0.4714, 0.8102, 0.7187], ["O", 0.9804, 0.2041, 0.9075], ["Be", 0.943, 0.5064, 0.9273], ["Be", 0.8993, 0.2852, 0.8916], ["O", 0.5166, 0.4501, 0.9079], ["O", 0.4412, 0.3942, 0.722], ["O", 0.8445, 0.2753, 0.8251], ["O", 0.015, 0.4121, 0.871], ["Be", 0.6659, 0.1732, 0.6864], ["O", 0.4445, 0.2576, 0.7725], ["Be", 0.3528, 0.4273, 0.6938], ["O", 0.5648, 0.802, 0.7731], ["O", 0.4494, 0.6423, 0.8209], ["O", 0.3305, 0.8522, 0.9102], ["O", 0.8803, 0.7207, 0.9595], ["Be", 0.5475, 0.9245, 0.7915], ["O", 0.5731, 0.8594, 0.8615], ["O", 0.5527, 0.1731, 0.8361], ["Be", 0.2609, 0.1802, 0.8788], ["O", 0.7183, 0.7595, 0.82], ["O", 0.6792, 0.3846, 0.8723], ["Be", 0.1842, 0.5493, 0.7991], ["Be", 0.9773, 0.5992, 0.7958], ["Al", 0.1573, 0.2689, 0.8249], ["O", 0.1065, 0.7544, 0.8652], ["O", 0.1314, 0.1902, 0.8618], ["Be", 0.9202, 0.3659, 0.7539], ["Al", 0.9616, 0.3413, 0.6922], ["Be", 0.9488, 0.1983, 0.9426], ["Be", 0.3043, 0.0791, 0.7058], ["O", 0.1489, 0.0321, 0.7785], ["Al", 0.5656, 0.1627, 0.7476], ["O", 0.0938, 0.2739, 0.9578], ["Be", 0.7117, 0.8558, 0.7915], ["Al", 0.4586, 0.8163, 0.8944], ["Al", 0.5861, 0.5372, 0.7417], ["O", 0.6981, 0.4706, 0.74], ["Be", 0.1364, 0.0085, 0.7412], ["O", 0.5403, 0.2104, 0.9092], ["O", 0.4305, 0.8789, 0.8173], ["Be", 0.9879, 0.764, 0.848], ["O", 0.4541, 0.1758, 0.7215], ["O", 0.081, 0.8529, 0.9109], ["Be", 0.2265, 0.9035, 0.8926], ["O", 0.5253, 0.021, 0.9603], ["O", 0.8219, 0.7258, 0.6752], ["O", 0.3144, 0.0507, 0.8172], ["Be", 0.3522, 0.574, 0.9382], ["O", 0.8646, 0.8913, 0.7776], ["Al", 0.4987, 0.3129, 0.6902], ["Be", 0.9943, 0.384, 0.8368], ["Be", 0.4423, 0.6438, 0.7851], ["Be", 0.7071, 0.0108, 0.8811], ["Be", 0.5624, 0.3356, 0.8441], ["Be", 0.4555, 0.0356, 0.8112], ["Be", 0.4512, 0.882, 0.6895], ["Al", 0.3139, 0.6499, 0.7335], ["O", 0.7387, 0.1723, 0.8765], ["Be", 0.8084, 0.6716, 0.9283], ["O", 0.865, 0.2171, 0.764], ["O", 0.3452, 0.1598, 0.6742], ["O", 0.1755, 0.8126, 0.9624], ["O", 0.7547, 0.9667, 0.7349], ["Be", 0.705, 0.2063, 0.8441], ["O", 0.2955, 0.679, 0.8644], ["Be", 0.379, 0.2535, 0.7398]]}, "structure_after_r2scan": {"lattice_angstrom": [[9.567, 5.524, 0.0], [-9.567, 5.524, 0.0], [0.0, 0.0, 44.347]], "sites_fractional": [["Ga", 0.0068, 0.499, 0.632], ["Ga", 0.1602, 0.8287, 0.6327], ["Ga", 0.0048, 0.0028, 0.6323], ["Ga", 0.1739, 0.3335, 0.6352], ["Ga", 0.335, 0.677, 0.6303], ["Ga", 0.3323, 0.1627, 0.6328], ["Ga", 0.5001, 0.4959, 0.6311], ["Ga", 0.6586, 0.8249, 0.6326], ["Ga", 0.5037, 0.004, 0.6319], ["Ga", 0.6672, 0.3318, 0.633], ["Ga", 0.8332, 0.6732, 0.6341], ["Ga", 0.8314, 0.1701, 0.6313], ["N", 0.1659, 0.6677, 0.6166], ["N", 0.3305, 0.9945, 0.6191], ["N", 0.17, 0.169, 0.6178], ["N", 0.3342, 0.5051, 0.6196], ["N", 0.5034, 0.8383, 0.6167], ["N", 0.4996, 0.3287, 0.6172], ["N", 0.6661, 0.6634, 0.6175], ["N", 0.8308, 0.9977, 0.6208], ["N", 0.666, 0.1685, 0.6163], ["N", 0.837, 0.5037, 0.621], ["N", 0.9982, 0.8343, 0.6176], ["N", 0.0061, 0.3311, 0.6181], ["Ga", 0.1664, 0.6671, 0.5735], ["Ga", 0.3328, 0.9992, 0.5747], ["Ga", 0.1675, 0.1676, 0.5743], ["Ga", 0.3326, 0.4999, 0.5748], ["Ga", 0.5009, 0.8346, 0.5735], ["Ga", 0.4999, 0.3321, 0.574], ["Ga", 0.6669, 0.6661, 0.574], ["Ga", 0.8327, 0.9993, 0.5751], ["Ga", 0.6661, 0.167, 0.5735], ["Ga", 0.8334, 0.5007, 0.5753], ["Ga", 0.9996, 0.833, 0.5742], ["Ga", 0.0017, 0.333, 0.5744], ["N", 0.0, 0.5, 0.5597], ["N", 0.1667, 0.8333, 0.5597], ["N", 0.0, 0.0, 0.5597], ["N", 0.1667, 0.3333, 0.5597], ["N", 0.3333, 0.6667, 0.5597], ["N", 0.3333, 0.1667, 0.5597], ["N", 0.5, 0.5, 0.5597], ["N", 0.6667, 0.8333, 0.5597], ["N", 0.5, 0.0, 0.5597], ["N", 0.6667, 0.3333, 0.5597], ["N", 0.8333, 0.6667, 0.5597], ["N", 0.8333, 0.1667, 0.5597], ["Ga", 0.0, 0.5, 0.5156], ["Ga", 0.1667, 0.8333, 0.5156], ["Ga", 0.0, 0.0, 0.5156], ["Ga", 0.1667, 0.3333, 0.5156], ["Ga", 0.3333, 0.6667, 0.5156], ["Ga", 0.3333, 0.1667, 0.5156], ["Ga", 0.5, 0.5, 0.5156], ["Ga", 0.6667, 0.8333, 0.5156], ["Ga", 0.5, 0.0, 0.5156], ["Ga", 0.6667, 0.3333, 0.5156], ["Ga", 0.8333, 0.6667, 0.5156], ["Ga", 0.8333, 0.1667, 0.5156], ["N", 0.1667, 0.6667, 0.5011], ["N", 0.3333, 1.0, 0.5011], ["N", 0.1667, 0.1667, 0.5011], ["N", 0.3333, 0.5, 0.5011], ["N", 0.5, 0.8333, 0.5011], ["N", 0.5, 0.3333, 0.5011], ["N", 0.6667, 0.6667, 0.5011], ["N", 0.8333, 1.0, 0.5011], ["N", 0.6667, 0.1667, 0.5011], ["N", 0.8333, 0.5, 0.5011], ["N", 0.0, 0.8333, 0.5011], ["N", 1.0, 0.3333, 0.5011], ["Ga", 0.1667, 0.6667, 0.457], ["Ga", 0.3333, 1.0, 0.457], ["Ga", 0.1667, 0.1667, 0.457], ["Ga", 0.3333, 0.5, 0.457], ["Ga", 0.5, 0.8333, 0.457], ["Ga", 0.5, 0.3333, 0.457], ["Ga", 0.6667, 0.6667, 0.457], ["Ga", 0.8333, 1.0, 0.457], ["Ga", 0.6667, 0.1667, 0.457], ["Ga", 0.8333, 0.5, 0.457], ["Ga", 0.0, 0.8333, 0.457], ["Ga", 1.0, 0.3333, 0.457], ["N", 0.0, 0.5, 0.4426], ["N", 0.1667, 0.8333, 0.4426], ["N", 0.0, 0.0, 0.4426], ["N", 0.1667, 0.3333, 0.4426], ["N", 0.3333, 0.6667, 0.4426], ["N", 0.3333, 0.1667, 0.4426], ["N", 0.5, 0.5, 0.4426], ["N", 0.6667, 0.8333, 0.4426], ["N", 0.5, 0.0, 0.4426], ["N", 0.6667, 0.3333, 0.4426], ["N", 0.8333, 0.6667, 0.4426], ["N", 0.8333, 0.1667, 0.4426], ["Ga", 0.0, 0.5, 0.3984], ["Ga", 0.1667, 0.8333, 0.3984], ["Ga", 0.0, 0.0, 0.3984], ["Ga", 0.1667, 0.3333, 0.3984], ["Ga", 0.3333, 0.6667, 0.3984], ["Ga", 0.3333, 0.1667, 0.3984], ["Ga", 0.5, 0.5, 0.3984], ["Ga", 0.6667, 0.8333, 0.3984], ["Ga", 0.5, 0.0, 0.3984], ["Ga", 0.6667, 0.3333, 0.3984], ["Ga", 0.8333, 0.6667, 0.3984], ["Ga", 0.8333, 0.1667, 0.3984], ["N", 0.1667, 0.6667, 0.384], ["N", 0.3333, 1.0, 0.384], ["N", 0.1667, 0.1667, 0.384], ["N", 0.3333, 0.5, 0.384], ["N", 0.5, 0.8333, 0.384], ["N", 0.5, 0.3333, 0.384], ["N", 0.6667, 0.6667, 0.384], ["N", 0.8333, 1.0, 0.384], ["N", 0.6667, 0.1667, 0.384], ["N", 0.8333, 0.5, 0.384], ["N", 0.0, 0.8333, 0.384], ["N", 1.0, 0.3333, 0.384], ["H", 0.3333, 1.0, 0.361], ["H", 0.1667, 0.1667, 0.361], ["H", 0.3333, 0.5, 0.361], ["H", 0.5, 0.8333, 0.361], ["H", 0.6667, 0.6667, 0.361], ["H", 0.6667, 0.1667, 0.361], ["H", 0.8333, 0.5, 0.361], ["H", 0.0, 0.8333, 0.361], ["H", 1.0, 0.3333, 0.361], ["Ga", 0.995, 0.499, 0.9998], ["Ga", 0.1726, 0.8298, 0.0031], ["Ga", 0.0109, 0.0057, 0.9999], ["Ga", 0.1587, 0.3312, 0.9974], ["Ga", 0.3282, 0.6661, 0.9984], ["Ga", 0.3368, 0.166, 0.002], ["Ga", 0.4851, 0.4958, 0.9965], ["Ga", 0.6667, 0.8346, 0.9995], ["Ga", 0.5028, 0.9994, 0.0012], ["Ga", 0.6676, 0.3356, 0.0024], ["Ga", 0.836, 0.6715, 0.9996], ["Ga", 0.8307, 0.1655, 0.0011], ["N", 0.1628, 0.66, 0.0155], ["N", 0.3368, 1.0, 0.0156], ["N", 0.1723, 0.1728, 0.0143], ["N", 0.3244, 0.498, 0.0135], ["N", 0.4974, 0.8304, 0.0144], ["N", 0.4996, 0.3383, 0.0139], ["N", 0.6613, 0.6628, 0.0115], ["N", 0.8396, 0.0011, 0.0135], ["N", 0.6673, 0.1666, 0.0163], ["N", 0.8317, 0.5052, 0.015], ["N", 0.0043, 0.8365, 0.0148], ["N", 0.9964, 0.3323, 0.0144], ["Ga", 0.1664, 0.6647, 0.0589], ["Ga", 0.3343, 0.0001, 0.0593], ["Ga", 0.1672, 0.1684, 0.0584], ["Ga", 0.3316, 0.4995, 0.0576], ["Ga", 0.4989, 0.8323, 0.0583], ["Ga", 0.5, 0.3352, 0.0583], ["Ga", 0.6651, 0.6651, 0.0572], ["Ga", 0.8344, 0.0002, 0.0581], ["Ga", 0.6669, 0.1663, 0.0594], ["Ga", 0.8338, 0.5012, 0.0587], ["Ga", 0.0002, 0.8337, 0.0587], ["Ga", 0.0003, 0.3336, 0.0582], ["N", 0.0, 0.5, 0.073], ["N", 0.1667, 0.8333, 0.073], ["N", 0.0, 0.0, 0.073], ["N", 0.1667, 0.3333, 0.073], ["N", 0.3333, 0.6667, 0.073], ["N", 0.3333, 0.1667, 0.073], ["N", 0.5, 0.5, 0.073], ["N", 0.6667, 0.8333, 0.073], ["N", 0.5, 0.0, 0.073], ["N", 0.6667, 0.3333, 0.073], ["N", 0.8333, 0.6667, 0.073], ["N", 0.8333, 0.1667, 0.073], ["Ga", 0.0, 0.5, 0.1171], ["Ga", 0.1667, 0.8333, 0.1171], ["Ga", 0.0, 0.0, 0.1171], ["Ga", 0.1667, 0.3333, 0.1171], ["Ga", 0.3333, 0.6667, 0.1171], ["Ga", 0.3333, 0.1667, 0.1171], ["Ga", 0.5, 0.5, 0.1171], ["Ga", 0.6667, 0.8333, 0.1171], ["Ga", 0.5, 0.0, 0.1171], ["Ga", 0.6667, 0.3333, 0.1171], ["Ga", 0.8333, 0.6667, 0.1171], ["Ga", 0.8333, 0.1667, 0.1171], ["N", 0.1667, 0.6667, 0.1316], ["N", 0.3333, 1.0, 0.1316], ["N", 0.1667, 0.1667, 0.1316], ["N", 0.3333, 0.5, 0.1316], ["N", 0.5, 0.8333, 0.1316], ["N", 0.5, 0.3333, 0.1316], ["N", 0.6667, 0.6667, 0.1316], ["N", 0.8333, 1.0, 0.1316], ["N", 0.6667, 0.1667, 0.1316], ["N", 0.8333, 0.5, 0.1316], ["N", 0.0, 0.8333, 0.1316], ["N", 1.0, 0.3333, 0.1316], ["Ga", 0.1667, 0.6667, 0.1757], ["Ga", 0.3333, 1.0, 0.1757], ["Ga", 0.1667, 0.1667, 0.1757], ["Ga", 0.3333, 0.5, 0.1757], ["Ga", 0.5, 0.8333, 0.1757], ["Ga", 0.5, 0.3333, 0.1757], ["Ga", 0.6667, 0.6667, 0.1757], ["Ga", 0.8333, 1.0, 0.1757], ["Ga", 0.6667, 0.1667, 0.1757], ["Ga", 0.8333, 0.5, 0.1757], ["Ga", 0.0, 0.8333, 0.1757], ["Ga", 1.0, 0.3333, 0.1757], ["N", 0.0, 0.5, 0.1901], ["N", 0.1667, 0.8333, 0.1901], ["N", 0.0, 0.0, 0.1901], ["N", 0.1667, 0.3333, 0.1901], ["N", 0.3333, 0.6667, 0.1901], ["N", 0.3333, 0.1667, 0.1901], ["N", 0.5, 0.5, 0.1901], ["N", 0.6667, 0.8333, 0.1901], ["N", 0.5, 0.0, 0.1901], ["N", 0.6667, 0.3333, 0.1901], ["N", 0.8333, 0.6667, 0.1901], ["N", 0.8333, 0.1667, 0.1901], ["Ga", 0.0, 0.5, 0.2343], ["Ga", 0.1667, 0.8333, 0.2343], ["Ga", 0.0, 0.0, 0.2343], ["Ga", 0.1667, 0.3333, 0.2343], ["Ga", 0.3333, 0.6667, 0.2343], ["Ga", 0.3333, 0.1667, 0.2343], ["Ga", 0.5, 0.5, 0.2343], ["Ga", 0.6667, 0.8333, 0.2343], ["Ga", 0.5, 0.0, 0.2343], ["Ga", 0.6667, 0.3333, 0.2343], ["Ga", 0.8333, 0.6667, 0.2343], ["Ga", 0.8333, 0.1667, 0.2343], ["N", 0.1667, 0.6667, 0.2487], ["N", 0.3333, 1.0, 0.2487], ["N", 0.1667, 0.1667, 0.2487], ["N", 0.3333, 0.5, 0.2487], ["N", 0.5, 0.8333, 0.2487], ["N", 0.5, 0.3333, 0.2487], ["N", 0.6667, 0.6667, 0.2487], ["N", 0.8333, 1.0, 0.2487], ["N", 0.6667, 0.1667, 0.2487], ["N", 0.8333, 0.5, 0.2487], ["N", 0.0, 0.8333, 0.2487], ["N", 1.0, 0.3333, 0.2487], ["H", 0.3333, 1.0, 0.2717], ["H", 0.1667, 0.1667, 0.2717], ["H", 0.3333, 0.5, 0.2717], ["H", 0.5, 0.8333, 0.2717], ["H", 0.6667, 0.6667, 0.2717], ["H", 0.6667, 0.1667, 0.2717], ["H", 0.8333, 0.5, 0.2717], ["H", 0.0, 0.8333, 0.2717], ["H", 1.0, 0.3333, 0.2717], ["Be", 0.192, 0.7083, 0.8444], ["O", 0.1297, 0.4117, 0.8182], ["O", 0.2949, 0.6011, 0.7717], ["Be", 0.4501, 0.6959, 0.6888], ["Be", 0.877, 0.7894, 0.803], ["Al", 0.8798, 0.5401, 0.737], ["O", 0.2141, 0.9381, 0.7227], ["O", 0.8395, 0.0037, 0.8657], ["O", 0.3114, 0.2961, 0.8074], ["O", 0.8448, 0.6372, 0.8527], ["O", 0.6622, 0.3063, 0.9616], ["O", 0.2245, 0.1634, 0.726], ["Be", 0.9856, 0.1157, 0.8763], ["Be", 0.8049, 0.3166, 0.9503], ["O", 0.2405, 0.4635, 0.9132], ["Be", 0.5677, 0.6061, 0.908], ["Be", 0.3872, 0.1196, 0.8506], ["O", 0.8366, 0.3459, 0.915], ["Be", 0.4478, 0.7671, 0.837], ["O", 0.1984, 0.3126, 0.677], ["O", 0.4874, 0.456, 0.6713], ["Be", 0.167, 0.6649, 0.6835], ["Be", 0.6925, 0.2697, 0.8947], ["O", 0.4234, 0.276, 0.8624], ["Be", 0.3155, 0.1671, 0.7926], ["Be", 0.654, 0.0017, 0.9472], ["O", 0.07, 0.504, 0.6713], ["O", 0.2546, 0.2371, 0.9172], ["O", 0.9724, 0.2062, 0.7118], ["Be", 0.6471, 0.8117, 0.9275], ["O", 0.8672, 0.6439, 0.7967], ["O", 0.9757, 0.7125, 0.7247], ["O", 0.5386, 0.0208, 0.6733], ["O", 0.0788, 0.0159, 0.9592], ["O", 0.7189, 0.9864, 0.8095], ["Be", 0.6922, 0.7193, 0.6902], ["Al", 0.09, 0.1503, 0.6999], ["O", 0.9398, 0.4597, 0.9607], ["O", 0.6705, 0.8741, 0.9599], ["O", 0.0432, 0.0061, 0.673], ["O", 0.3574, 0.1597, 0.9598], ["O", 0.0089, 0.1407, 0.8052], ["Be", 0.1515, 0.3044, 0.9215], ["Be", 0.8136, 0.128, 0.7318], ["Be", 0.5744, 0.6115, 0.816], ["O", 0.7153, 0.722, 0.9157], ["Be", 0.5296, 0.3304, 0.8907], ["Al", 0.51, 0.1624, 0.9455], ["O", 0.1206, 0.638, 0.8141], ["O", 0.5949, 0.7547, 0.6716], ["Be", 0.614, 0.8339, 0.7368], ["Be", 0.2197, 0.1354, 0.9445], ["O", 0.0208, 0.8751, 0.8231], ["Be", 0.7625, 0.5764, 0.8228], ["O", 0.6426, 0.3061, 0.6744], ["O", 0.412, 0.4756, 0.9566], ["O", 0.3068, 0.6636, 0.9571], ["O", 0.5996, 0.4673, 0.8217], ["O", 0.278, 0.0423, 0.8762], ["Be", 0.4672, 0.3905, 0.7937], ["Be", 0.8541, 0.9107, 0.7416], ["O", 0.6611, 0.7073, 0.7252], ["O", 0.9154, 0.4137, 0.7212], ["Be", 0.1368, 0.7792, 0.7243], ["O", 0.8212, 0.2263, 0.6695], ["Be", 0.3928, 0.3832, 0.9278], ["O", 0.4808, 0.6836, 0.9144], ["O", 0.9894, 0.9535, 0.725], ["O", 0.1875, 0.6773, 0.7196], ["Be", 0.7956, 0.536, 0.8782], ["Al", 0.0527, 0.852, 0.9481], ["O", 0.5389, 0.0572, 0.7786], ["Be", 0.0401, 0.7038, 0.8982], ["O", 0.6385, 0.9496, 0.9126], ["O", 0.8099, 0.1632, 0.9577], ["Be", 0.1628, 0.9605, 0.8084], ["O", 0.8729, 0.594, 0.9088], ["O", 0.9548, 0.5015, 0.7705], ["O", 0.3551, 0.5596, 0.7067], ["O", 0.1037, 0.6152, 0.9149], ["O", 0.1077, 0.7753, 0.6728], ["Be", 0.2425, 0.7458, 0.9382], ["O", 0.3425, 0.7411, 0.6709], ["Be", 0.0107, 0.0234, 0.788], ["Al", 0.1745, 0.5408, 0.8886], ["Al", 0.8576, 0.1565, 0.7997], ["O", 0.6855, 0.1578, 0.722], ["Be", 0.7247, 0.8987, 0.8417], ["Al", 0.993, 0.8363, 0.6938], ["O", 0.5186, 0.5433, 0.7777], ["O", 0.475, 0.812, 0.7187], ["O", 0.9835, 0.2051, 0.9072], ["Be", 0.9455, 0.5073, 0.9269], ["Be", 0.9026, 0.286, 0.8913], ["O", 0.5195, 0.4511, 0.9071], ["O", 0.4442, 0.3956, 0.7217], ["O", 0.8479, 0.2767, 0.8248], ["O", 0.018, 0.4128, 0.8706], ["Be", 0.669, 0.1754, 0.6864], ["O", 0.4488, 0.2587, 0.7721], ["Be", 0.355, 0.4293, 0.6937], ["O", 0.5693, 0.8033, 0.773], ["O", 0.4536, 0.643, 0.821], ["O", 0.3332, 0.8528, 0.9097], ["O", 0.8812, 0.7207, 0.9587], ["Be", 0.5516, 0.9258, 0.7914], ["O", 0.5768, 0.861, 0.8612], ["O", 0.5562, 0.1737, 0.8355], ["Be", 0.2646, 0.1815, 0.8783], ["O", 0.7226, 0.7607, 0.8199], ["O", 0.6829, 0.3851, 0.8717], ["Be", 0.1888, 0.5514, 0.7991], ["Be", 0.9835, 0.6028, 0.7955], ["Al", 0.1614, 0.271, 0.8245], ["O", 0.1105, 0.7559, 0.865], ["O", 0.1356, 0.1922, 0.8614], ["Be", 0.9248, 0.3682, 0.7539], ["Al", 0.9647, 0.3436, 0.6921], ["Be", 0.951, 0.1989, 0.9423], ["Be", 0.3077, 0.0812, 0.7056], ["O", 0.1529, 0.0335, 0.7782], ["Al", 0.5685, 0.1641, 0.7475], ["O", 0.096, 0.275, 0.9575], ["Be", 0.7161, 0.8571, 0.7915], ["Al", 0.4617, 0.8175, 0.894], ["Al", 0.5902, 0.5375, 0.7415], ["O", 0.7024, 0.4713, 0.7396], ["Be", 0.1398, 0.0108, 0.741], ["O", 0.5425, 0.2102, 0.9086], ["O", 0.4332, 0.8786, 0.817], ["Be", 0.9923, 0.7665, 0.8479], ["O", 0.4574, 0.1777, 0.7213], ["O", 0.0834, 0.8533, 0.9105], ["Be", 0.23, 0.9054, 0.8924], ["O", 0.527, 0.0216, 0.9596], ["O", 0.8248, 0.7282, 0.6749], ["O", 0.3186, 0.0519, 0.8166], ["Be", 0.355, 0.5746, 0.9379], ["O", 0.8686, 0.8926, 0.7774], ["Al", 0.5013, 0.3145, 0.69], ["Be", 0.9977, 0.3852, 0.8364], ["Be", 0.4468, 0.645, 0.7852], ["Be", 0.7114, 0.012, 0.8808], ["Be", 0.5663, 0.3363, 0.8435], ["Be", 0.459, 0.0356, 0.8108], ["Be", 0.4546, 0.8845, 0.6896], ["Al", 0.3173, 0.6522, 0.7337], ["O", 0.7418, 0.1731, 0.8761], ["Be", 0.8108, 0.6727, 0.9273], ["O", 0.8684, 0.2189, 0.7638], ["O", 0.3482, 0.1612, 0.6739], ["O", 0.1769, 0.8132, 0.9619], ["O", 0.7582, 0.9678, 0.7341], ["Be", 0.7084, 0.2072, 0.8437], ["O", 0.2988, 0.6792, 0.864], ["Be", 0.3822, 0.2551, 0.7397]]}, "definitions": "The barrier for holes is the channel's valence edge less the insulator's, and that for electrons is the insulator's conduction edge less the channel's. By our own rule, the glass's valence edge passes over one filled level for every 20 anions, which in oxides usually puts it 0.2 to 0.7 eV under the highest, and with nitrogen can put it further. Its conduction edge passes over up to as many empty levels that are spread over fewer than ten atoms.", "run_times": ["r²SCAN and HSE06 on the channel's crystal (4 atoms): 11 s on 16 vCPUs (Intel Xeon).", "melt, quench and vibrations of the glass with PET-MAD, 6 runs (147 atoms): 2,526 to 6,368 s each on 4 vCPUs (AMD EPYC).", "r²SCAN relaxation of the glass in the DFT code, 6 runs (147 atoms): 114 to 233 s each on 16 vCPUs (AMD EPYC).", "levels of the glass in the DFT code, once with HSE06 and twice with dielectric-dependent PBE0, 6 runs (147 atoms): 139 to 283 s each on 16 vCPUs (AMD EPYC, Intel Xeon).", "melt and quench of the insulator on the channel with PET-MAD, 10 runs (324 atoms): 936 to 5,584 s each on 16 vCPUs (AMD EPYC, Intel Xeon).", "r²SCAN relaxation of the stack in the DFT code, 10 runs (414 atoms): 238 to 607 s each on 16 vCPUs (AMD EPYC, Intel Xeon)."]}